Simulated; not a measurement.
{"step": "BH3* + Cl* → BH2* + HCl*", "covered_by": "Cl*, 6 in the cell, or 5.3 a nm²", "face": "Mo(110)", "about": "Part of a network of reactions for the thermal atomic layer deposition of Mo on itself. The slab was cut from the crystal at rev-vdW-DF2's lattice (a = 3.149 Å), and is 6.7 Å thick, with its lowest 50% of atoms held. In rev-vdW-DF2's tests of this slab with Cl, CO and an adatom, a finer k-mesh than the energies' moved an energy of adsorption by up to 0.03 eV (1.5%), a wider cell (where the site was the same) by 0.02 eV (0.8%), and more held layers by 0.02 eV (0.9%), where the percentages are of those energies' mean size. ", "method": "Plane-wave PAW DFT in our DFT code. rev-vdW-DF2 made the structures and vibrations, from starts that learned potentials proposed, and r²SCAN+rVV10, optB88-vdW and RPBE are single points on those structures. optB88-vdW is close kin to rev-vdW-DF2, so their agreement shows little. RPBE has no dispersion, so it binds large fragments too weakly, to the slab and to each other. A star marks what is adsorbed. Energies are electronic, with no zero-point energy unless they say so. PET-MAD ran with D3 dispersion. The slab is Mo64, with its lowest 32 atoms held, in a cell of 1.12 nm² by 25 Å, with a dipole correction. Its k-mesh is 2×2 shifted for structures and 3×3 for energies, which are extrapolated from a Gaussian smearing of 0.2 eV. Each energy had a search for lower electronic states. rev-vdW-DF2's also tested for a magnet, and the other methods have spin only where it found one. In a bond or a structure the slab's atoms are marked (s) and the layer's (l), and z is from the slab's highest atom under the layer alone. Atoms count as bonded within 1.22 times the sum of their covalent radii plus 0.1 Å, and hollows of different stacking aren't told apart. Wavenumbers are with the slab held still, so by the reduced mass the stretch of a bond to one of its atoms is too low, by up to about half where that atom is much the lighter. The layer is held still too, so the stretch of a heavy atom's bond to one of its light atoms can be several times too low. The layer's copies are spectators, and whatever the equation names is added to them. Every structure has that same count, which stay whole on the slab but are arranged anew, and its energy is taken against the layer alone, as its own search arranged it, which needn't be the lowest way. What is added can squeeze the spectators into the rest of a small cell, which can cost more than on a wide face at this coverage. Only a metal atom that is added, bare or in a complex, may bond to spectators, and not if one of its ligands is their like. Any other bond to one counts as another species, and so as another step. Whether such a layer would form, or last at a process's temperature, isn't tested here. Each reactant and product is at its lowest found, in a cell of its own with the whole layer.", "the_layer_alone_in_rev-vdW-DF2": {"copies_by_their_bonds": {"Cl to 3 Mo": 6}}, "search": "The learned potential PET-MAD began 36 scans and 80 guesses with the bonds half made, tried tops in 80 further arrangements of the spectators, and refined the lowest. DFT tried 2 of its lowest paths, and a lower one may exist. Moves between sites, of the spectators too, are taken to be faster than the step.", "known_errors": ["Against 15 barriers of small molecules on Ru, Rh, Ir and NiAl, derived from measurements (three are those of functionals that match molecular beams, one of them RPBE), the mean absolute error was 0.41 eV (46% of the mean size) in rev-vdW-DF2, 0.50 (55%) in r²SCAN+rVV10, 0.35 (39%) in optB88-vdW and 0.16 (18%) in RPBE. On average rev-vdW-DF2 put the 7 from the gas 0.56 eV (77%) too low, the 5 splittings on the surface 0.29 eV (31%) too low and the 3 recombinations 0.28 eV (22%) too high. In rev-vdW-DF2, 29 differences between them of over 0.2 eV (0.87 on average) were 58% off, and 86% had the right sign. So rev-vdW-DF2 missed our pass mark (0.2 eV and 25%, with differences under 50% off and 85% right in sign). RPBE met it. Trends between faces are barely tested. No measured case had a halogen, a precursor or a large ligand, or was on Mo or a silicide.", "That check is of clean faces. Among spectators only two values were checked, water's binding among O on Ru and CO's barrier to burning among O on Rh (with 0.44 of a layer, against the measured 0.5), and the mean absolute error was 0.18 eV (20% of the mean size) in rev-vdW-DF2, 0.33 (37%) in r²SCAN+rVV10, 0.18 (21%) in optB88-vdW and 0.27 (30%) in RPBE. These are too few for a pass.", "A lower arrangement may exist. A fragment that is no step's reactant has seldom had such a start.", "Of 161 random states and tops on covered faces, a search twice as long from another seed found one lower by over 0.1 eV for 29 (18%), by 1.12 eV at most, and only a higher one for 25. It found one for 1 of the 2 that had none.", "In 14 random cases with no spin in the narrower cells, VASP's r²SCAN+rVV10 gave the saddles' heights over their two ends within 0.008 eV of this program's on average (1.0% of their mean size), and 0.04 eV at worst."], "outcome": "The top is a saddle that was converged on DFT's forces, with a negative curvature along its mode. DFT relaxations from its two sides gave the structures before and after it. Those could stop at 0.05 eV/Å, so either may be a shelf and no true minimum.", "top_above_the_reactants_eV": {"covered": {"rev-vdW-DF2": 2.04, "r²SCAN+rVV10": 2.11, "optB88-vdW": 2.11, "RPBE": 1.83, "range": "0.28 eV, 14% of their mean size (0.07 eV without RPBE)"}}, "top_above_the_products_eV": {"covered": {"rev-vdW-DF2": 0.44, "r²SCAN+rVV10": 0.38, "optB88-vdW": 0.52, "RPBE": 0.47, "range": "0.14 eV, 31% of their mean size (0.14 eV without RPBE)"}}, "reaction_energy_eV": {"covered": {"rev-vdW-DF2": 1.6, "r²SCAN+rVV10": 1.73, "optB88-vdW": 1.6, "RPBE": 1.35, "range": "0.38 eV, 24% of their mean size (0.13 eV without RPBE)", "signs": "agree"}, "clean": {"rev-vdW-DF2": 2.29, "r²SCAN+rVV10": 2.39, "optB88-vdW": 2.3, "RPBE": 2.07}}, "rates": {"about": "By transition-state theory, at kT/h over the highest in free energy of the top and the two sides, with no tunnelling, diffusion or count of equivalent paths. Where two fragments meet, a constant is per site, and is to be multiplied by both coverages. The adsorbate's atoms vibrate harmonically on a rigid slab, with imaginary modes and those under 50 cm⁻¹ raised to that, which understates the entropy of what is loosely bound. They leave out the layer's own vibrations and the entropy of its arrangements.", "°C": [200, 300, 400], "forward": {"rev-vdW-DF2_zero_point_change_to_the_top_eV": -0.1, "rev-vdW-DF2_prefactor_over_the_top_at_300_°C_per_s": "8.9e+13", "log10_rate_constant_per_s": {"rev-vdW-DF2": [-6.8, -3.1, -0.5], "r²SCAN+rVV10": [-7.6, -3.7, -1.0], "optB88-vdW": [-7.6, -3.7, -1.0], "RPBE": [-4.6, -1.2, 1.1], "range": [3.0, 2.5, 2.1], "range_without_RPBE": [0.8, 0.6, 0.5]}}, "backward": {"rev-vdW-DF2_zero_point_change_to_the_top_eV": -0.06, "rev-vdW-DF2_prefactor_over_the_top_at_300_°C_per_s": "1.5e+13", "log10_rate_constant_per_s": {"rev-vdW-DF2": [9.0, 9.8, 10.3], "r²SCAN+rVV10": [9.7, 10.3, 10.8], "optB88-vdW": [8.2, 9.1, 9.8], "RPBE": [8.7, 9.5, 10.1], "range": [1.5, 1.2, 1.0], "range_without_RPBE": [1.5, 1.2, 1.0]}}}, "in_rev-vdW-DF2": {"apart": {"BH3*": "B to 3 Mo; H to 1 Mo (×3)", "Cl*": "Cl to 3 Mo", "BH2*": "B to 4 Mo; H to 1 Mo", "HCl*": "Cl to 1 Mo"}, "along_the_path": {"before": {"eV_against_the_top_on_the_structures_mesh": -1.52, "parting_B1–H3_Å": 1.4, "forming_H3–Cl5_Å": 2.96, "bonded": "B to 3 Mo; H to 1 Mo; H to 2 Mo; Cl to 3 Mo"}, "top": {"eV_against_the_top_on_the_structures_mesh": 0.0, "parting_B1–H3_Å": 1.77, "forming_H3–Cl5_Å": 1.4, "bonded": "B to 4 Mo; H to 1 Mo; Cl to 1 Mo"}, "after": {"eV_against_the_top_on_the_structures_mesh": -0.06, "parting_B1–H3_Å": 2.05, "forming_H3–Cl5_Å": 1.33, "bonded": "B to 4 Mo; H to 1 Mo; Cl to 1 Mo"}}, "at_the_top": {"bonds_to_the_slab_Å": {"B1–Mo(s)": [2.21, 2.29, 2.5, 2.77], "H2–Mo(s)": [1.88], "Cl5–Mo(s)": [2.83]}, "own_bonds_Å": {"B1–H2": 1.3, "B1–H4": 1.21, "H3–Cl5": 1.4}, "bader_charge_e": -0.82, "bader_charges_e": {"B1": 0.32, "H2": -0.49, "H3": 0.26, "H4": -0.52, "Cl5": -0.4}, "work_function_eV": {"the_layer_alone": 4.61, "with_it": 4.76}, "wavenumbers_cm-1": "377i 44 91 144 314 358 423 504 570 662 696 1432 1584 1825 2447", "to_the_nearest_spectators_Å": ["Cl5–Cl(l) 3.04", "B1–Cl(l) 3.15", "B1–Cl(l) 3.33"], "structure_Å": "B1 0.00 0.00 1.45; H2 0.55 1.15 1.70; H3 -1.52 0.39 2.26; H4 -0.03 -0.51 2.55; Cl5 -2.44 1.27 2.84; Mo(s) 1.58 -1.19 -0.08; Mo(s) 0.61 1.38 -0.16; Mo(s) -1.17 -1.24 -0.07; Mo(s) -2.02 1.27 0.04; Cl(l) -4.69 3.04 1.79; Cl(l) 3.11 -0.21 1.86; Cl(l) -1.65 -2.86 1.86"}}, "doubts": ["Some of these results are doubtful; see the notes after them."], "notes_on_the_results": {"doubts": ["In rev-vdW-DF2 1 of 6 starts of HCl* didn't stay as they were. The lowest of those became Cl* + H*, 0.03 eV above the given state, which may be short-lived.", "In rev-vdW-DF2 4 of 5 starts of HCl* on the clean face didn't stay as they were. The lowest of those became Cl* + H*, 2.54 eV below the given state, which may be short-lived."]}, "run_times": ["a search for a fragment's layers with the learned potential PET-MAD (80 atoms): 1,005 s on 16 vCPUs (AMD EPYC).", "anneals by molecular dynamics, and relaxations with a learned potential, and not DFT (70 atoms): 75 s on one shared H100.", "relaxations with a learned potential, and not DFT (70 atoms): 1 s on one shared H100.", "rev-vdW-DF2 relaxation of a slab in our DFT code, 5 runs (70 atoms): 36 to 153 s each on 16 vCPUs (AMD EPYC, Intel Xeon).", "rev-vdW-DF2 single point on a slab in our DFT code, with a search for lower electronic states, 4 runs (70 to 75 atoms): 19 to 376 s each on 16 vCPUs (AMD EPYC, Intel Xeon).", "a search for a fragment's poses with the learned potential PET-MAD (68 atoms): 85 s on 16 vCPUs (AMD EPYC).", "a search for a step's saddles with the learned potential PET-MAD, 2 runs (69 to 75 atoms): 508 to 1,947 s each on 16 vCPUs (AMD EPYC).", "a search for a fragment's poses among spectators with the learned potential PET-MAD (74 atoms): 150 s on 16 vCPUs (Intel Xeon).", "rev-vdW-DF2 search for a saddle and its ends in our DFT code, with the learned potential PET-MAD choosing the steps (75 atoms): 1,064 s on 16 vCPUs (Intel Xeon).", "r²SCAN+rVV10 single point on a slab in our DFT code, with a search for lower electronic states, 2 runs (70 to 75 atoms): 121 to 304 s each on 16 vCPUs (AMD EPYC).", "optB88-vdW single point on a slab in our DFT code, with a search for lower electronic states, 2 runs (70 to 75 atoms): 42 to 131 s each on 16 vCPUs (AMD EPYC, Intel Xeon).", "RPBE single point on a slab in our DFT code, with a search for lower electronic states, 2 runs (70 to 75 atoms): 31 to 57 s each on 16 vCPUs (AMD EPYC).", "rev-vdW-DF2 force constants of an adsorbate by finite differences in our DFT code (75 atoms): 720 s on 16 vCPUs (Intel Xeon)."]}